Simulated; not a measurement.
{"formula": "SrGaZr2N4", "space_group": "Cmcm", "property": "orbital make-up of the electronic states", "method": {"name": "r²SCAN, with Löwdin's projections of the states", "program": "our DFT code", "known_error": "In our tests on 61 crystals, our DFT code and VASP agreed within 0.05 eV on a centre and 1 point on a share nine times in ten, but another choice of orbitals often changes a share by 10 to 60% of itself, and typically moves a centre by 0.1 eV, or by 0.3 for an early metal's d and 0.7 for a metal's p."}, "notes": ["Our DFT code projects the states on free atoms' orbitals, made orthogonal by Löwdin's method, and our own script averages over energy, so counts and shares are approximate.", "A shell's centre is the mean energy of the middle 80% of its filled states, over all its element's atoms, and its marks are the means around their 10% and 90% points. Its count includes its share of the bonds, so a formally empty shell has one too.", "What a shell has below the lowest energy that is counted, as in the 2s bands of N, O and F, is left out, so its count can be short.", "Energies are from the Fermi level, and states are counted down to −12 eV, or −17 for Ga 4s. A shell may have gaps between its marks, so its centre is a mean and needn't be a level. Weight in a distant band can pull a mark far out, and the centre too.", "Densities of states are of both spins, and are converged to about 5%, except beside narrow peaks and in dips. Those at the Fermi level are averaged over about 0.1 eV, so beside a steep edge they take in its tail.", "The rest of the states lies in shells that aren't named, such as most elements' outer s, or in no orbital, as between the atoms. Most metals' empty p shells aren't projected on, so their neighbours' counts and shares take in part of that weight.", "The empty d shell of Sr is projected on for the shares, and not for the counts.", "The d shell of Sr is wide enough to take in part of the neighbours' states, so its weight at the Fermi level can be too high."], "values": {"filled_shells": {"Ga 4s": {"electrons_per_atom": 0.6, "centre_eV": -9.38, "lower_mark_eV": -16.1, "upper_mark_eV": -6.9}, "Ga 4p": {"electrons_per_atom": 1.0, "centre_eV": -6.0, "lower_mark_eV": -7.2, "upper_mark_eV": -4.7}, "Zr 4d": {"electrons_per_atom": 2.3, "centre_eV": -4.62, "lower_mark_eV": -6.7, "upper_mark_eV": -0.9}, "N 2p": {"electrons_per_atom": 4.3, "centre_eV": -4.75, "lower_mark_eV": -6.8, "upper_mark_eV": -3.3}}, "states_at_the_fermi_level_per_eV_per_atom": 0.19, "mean_states_per_eV_per_atom_in_ranges_from_the_fermi_level": {"−1.5 to 0 eV": 0.08, "−0.3 to 0 eV": 0.13, "0 to 0.3 eV": 0.22, "0 to 1.5 eV": 0.33}, "shares_at_the_fermi_level_percent": {"Zr 4d": 73, "N 2p": 15, "Sr 4d": 5, "Ga 4p": 1, "Ga 4s": 1, "the rest": 5}, "states_at_the_fermi_level_per_eV_per_atom_of_its_element": {"Sr 4d": 0.077, "Ga 4s": 0.01, "Ga 4p": 0.018, "Zr 4d": 0.57, "N 2p": 0.059}}, "structure": {"cell": {"a": 3.297, "b": 11.336, "c": 11.366}, "sites": [["Sr", "4c", 0, 0.0981, 0.25], ["Ga", "4c", 0, 0.8285, 0.25], ["Zr", "8f", 0, 0.3709, 0.0397], ["N", "4a", 0, 0, 0], ["N", "4c", 0, 0.4203, 0.25], ["N", "8f", 0, 0.2659, 0.611]], "relaxed_in": "r²SCAN", "starting_structure": "a calculated one from the Alexandria database"}, "ground_state": {"method": "r²SCAN", "program": "our DFT code", "energy_above_hull_meV_per_atom": 75, "magnetic_order": "none"}, "notes_on_the_results": {"notes": ["Within 1.5 eV of the Fermi level the density of states, per eV and atom and averaged over about 0.1 eV, is highest (0.44) at +1.00 eV. Within 1.5 eV of the Fermi level it is lowest (0.029) at the lower end of that range."]}, "run_times": {"this_property": ["Our DFT code, r²SCAN single point with density of states, 2 runs (16 atoms, 363 k-points, 2,646-point k-mesh for the density of states): 40 to 84 s each on 16 vCPUs.", "Of these, the runs added for the analysis of the shells (methods run: r²SCAN) used 11 vCPU-minutes.", "Of these, the runs added for the analysis of the Fermi level (methods run: r²SCAN) used 22 vCPU-minutes.", "A calculation may also rest on runs that weren't added for it."]}}